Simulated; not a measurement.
{"formula": "CuMnPu2O8", "space_group": "Cmmm", "property": "magnetic ground state among collinear orders", "method": {"name": "r²SCAN", "program": "dft", "known_error": "On compounds of Ce, Yb and the actinides in our tests, it told rightly whether a magnet has a net moment or is an antiferromagnet in 29 of 41, and gave moments to 30 of 43 that have no magnetic order."}, "notes": ["The moments are spins alone, and a site's is that within a sphere whose radius is about 0.4 of its atom's shortest bond.", "A label such as O1 counts that element's sites, in the structure's order.", "The values with spin–orbit coupling rest on a further run, with no atom moved and the spins started along c. All the others leave it out. A small change in an actinide's spin doesn't show that the coupling matters little.", "The polarisation is averaged over about 0.1 eV.", "r²SCAN binds monovalent Cu in oxides too weakly against divalent Cu and the metal, by about 0.1 eV for each Cu atom in our test against measurement. So it makes Cu₂O unstable against CuO and Cu, though the real one is stable.", "A partly filled 5f shell has several states in r²SCAN, and a calculation can end in one that is up to 0.1 eV per atom above the lowest, with another gap and another ranking of the magnetic orders.", "The moments on plutonium are the spins alone, without the orbital moment, which opposes the spin and is usually as large or larger. The real moments on plutonium, and their order, may be quite different, or they may vanish.", "The fillings of the 5f orbitals in these states weren't compared, so some of the difference between them may not be a coupling of the spins.", "Without a U, r²SCAN can turn an insulating oxide or halide with moments into a metal.", "r²SCAN can give a metal moments that are too large, or that the real one lacks, and can choose the wrong order."], "caution": "Some of these results are doubtful; see the notes after them.", "values": {"magnetic_order": "ferrimagnetic", "kind_of_order_is_decided_in_this_method": true, "net_moment_μB_per_formula_unit": 8.0, "magnetisation_T": 0.65, "site_moments_μB": {"Cu": -0.68, "Mn": 3.05, "Pu": 2.56, "O1": -0.17, "O2": -0.07, "O3": -0.19}, "spin_polarisation_at_fermi_level_percent": 100, "whole_band_gap_of_the_insulating_spin_eV": 2.2, "with_spin_orbit": {"sizes_of_spin_moments_μB": {"Cu": 0.66, "Mn": 3.06, "Pu": 2.38, "O": {"from": 0.06, "to": 0.16}}, "net_spin_moment_μB_per_formula_unit": 7.75}, "without_it_on_the_same_k_points": {"sizes_of_spin_moments_μB": {"Cu": 0.67, "Mn": 3.05, "Pu": 2.56, "O": {"from": 0.07, "to": 0.19}}, "net_spin_moment_μB_per_formula_unit": 8.0}, "list_of_orders": [{"order": "parallel spins on Mn and Pu with Cu opposed", "energy_meV_per_magnetic_atom": 0}, {"order": "spins opposed in none of the Pu–Pu pairs at 3.50 Å, none at 3.51 Å, half of the Mn–Pu pairs at 3.62 Å and none at 3.69 Å", "energy_meV_per_magnetic_atom": 23}, {"order": "spins opposed in none of the Pu–Pu pairs at 3.50 Å, none at 3.51 Å, all of the Mn–Pu pairs at 3.62 Å and none at 3.69 Å", "energy_meV_per_magnetic_atom": 30}, {"order": "spins opposed in all of the Pu–Pu pairs at 3.50 Å, none at 3.51 Å, half of the Mn–Pu pairs at 3.62 Å and half at 3.69 Å", "energy_meV_per_magnetic_atom": 79}, {"order": "Mn opposed to Pu (spins opposed in none of the Pu–Pu pairs at 3.50 Å, none at 3.51 Å, all of the Mn–Pu pairs at 3.62 Å and all at 3.69 Å)", "energy_meV_per_magnetic_atom": 104}]}, "structure": {"cell": {"a": 6.339, "b": 6.491, "c": 7.007}, "sites": [["Cu", "2a", 0, 0, 0], ["Mn", "2d", 0, 0, 0.5], ["Pu", "4l", 0, 0.5, 0.2494], ["O", "4g", 0.2955, 0, 0], ["O", "4h", 0.2907, 0, 0.5], ["O", "8n", 0, 0.1972, 0.2651]], "relaxed_in": "r²SCAN", "starting_structure": "a calculated one from the Alexandria database"}, "ground_state": {"method": "r²SCAN", "program": "dft", "energy_above_hull_meV_per_atom": 148}, "notes_on_the_results": {"notes": ["By their coarse meshes of k-points, the list's energies can be several meV off.", "Spins are opposed in all of the Cu–Mn pairs at 3.50 Å and in none of the Pu–Pu pairs at 3.51 Å.", "This is the lowest state found from 16 collinear starts. The list's distances and energies, per Cu or Mn or Pu atom, are from rougher runs with fewer k-points, on the structure relaxed from parallel spins. With the two compared states relaxed and with the full k-points, the best other state of short period whose large spins aren't parallel (spins opposed in none of the Pu–Pu pairs at 3.50 Å, none at 3.51 Å, all of Mn–Pu at 3.62 Å and none at 3.69 Å) lies 28 meV per Cu or Mn or Pu atom higher. An order that turns over less often, as with two layers up and two down, or unevenly, as with one spin in four, lies closer to parallel spins, at +21 meV per Cu or Mn or Pu atom with the full k-points, but isn't counted as the best other state. The list leaves out further states, from +46 up.", "It is a half-metal, with its gap in the minority spin. r²SCAN puts the filled 5f levels of plutonium too high and the empty ones too low, which can close a gap, and then makes its magnetic order and spin polarisation unreliable."]}}